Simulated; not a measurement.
{"formula": "HfTeS4", "space_group": "C2/m", "property": "electric field gradients and quadrupole couplings", "method": {"name": "r²SCAN+rVV10", "program": "dft", "known_error": "In our tests on 74 crystals, 83 quadrupole couplings of various elements lay typically 10% from the measured ones, and within 25% four times in five, though small ones can be far off."}, "notes": ["The gradients are for atoms at rest. Vzz is the tensor's principal value of largest size. A coupling is the size of eQVzz/h, for the isotope's tabulated quadrupole moment Q (Stone, IAEA, INDC(NDS)-0833, 2021). A site's number counts its element's sites in the structure's order.", "Spin–orbit coupling is left out, which can move the gradients at and beside Hf and Te. In our tests it moved some heavy elements' by next to nothing, and Bi's in Bi₂Se₃ by over half.", "The remaining notes are on the crystal's structure and ground state.", "Without spin–orbit coupling, a narrow gap in r²SCAN+rVV10 of a compound of Sb, Te, Hg or Tl can be too wide as well as too narrow."], "structure": {"cell": {"a": 13.364, "b": 3.699, "c": 6.54, "beta": 118.66}, "sites": [["Hf", "2a", 0, 0, 0], ["Te", "2d", 0, 0.5, 0.5], ["S", "4i", 0.1262, 0, 0.8047], ["S", "4i", 0.3786, 0, 0.7204]], "relaxed_in": "r²SCAN+rVV10", "starting_structure": "a calculated one from the Alexandria database"}, "values": {"sites": {"Hf": {"Vzz_1e21_V_per_m2": 3.28, "asymmetry": 0.42, "isotope": "177Hf", "quadrupole_coupling_size_MHz": 267, "highest_NQR_line_MHz": 56.2}, "Te": {"Vzz_1e21_V_per_m2": 5.84, "asymmetry": 0.41}, "S1": {"Vzz_1e21_V_per_m2": -10.8, "asymmetry": 0.05, "Vzz_axis": "towards a neighbouring Hf", "isotope": "33S", "quadrupole_coupling_size_MHz": 18.1, "highest_NQR_line_MHz": 9.06}, "S2": {"Vzz_1e21_V_per_m2": 10.5, "asymmetry": 0.2, "Vzz_axis": "towards a neighbouring Te", "isotope": "33S", "quadrupole_coupling_size_MHz": 17.6, "highest_NQR_line_MHz": 8.88}}}, "ground_state": {"method": "r²SCAN+rVV10", "program": "dft", "energy_above_hull_meV_per_atom": 72, "magnetic_order": "none"}, "notes_on_the_results": {"notes": ["By Löwdin's projections, S1's p orbital along the axis of Vzz holds 1.70 electrons, and the two across it 1.43 each on average; S2's p orbital along the axis of Vzz holds 1.36 electrons, and the two across it 1.62 each on average. These counts move charge from anions to cations, so they compare only between sites with like neighbours, and to about 0.03 electron. In our tests such counts followed large changes of a gradient, but not always those of about 10%."]}, "run_times": {"this_property": ["r²SCAN+rVV10 single point with electric field gradients (6 atoms, 288 k-points): 15 s on 4 vCPUs (AMD EPYC).", "r²SCAN+rVV10 single point (6 atoms, 288 k-points): 20 s on 4 vCPUs (AMD EPYC).", "Together these used 2.3 vCPU-minutes."]}}